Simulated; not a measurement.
{"formula": "Sb2S3", "space_group": "P-1", "property": "point defect", "of": {"defect": "Ni on Sb's site", "site": ["Sb", "2i", 0.3882, 0.3664, 0.8343]}, "method": {"name": "r²SCAN+rVV10 supercell at one k-point, searched from several starting structures in PBEsol, corrected for its size, and set against HSE06's band edges", "program": "VASP 6.6.1, with our DFT code for the band edges and the permittivity, and pydefect 0.10.1 for the correction", "known_error": "Twenty-nine levels of Ti to Cu, nearly all in tetrahedral semiconductors, were 0.2 eV from measured ones on average, but both in gaps of over 3.5 eV were 0.8 too high; formation energies were 0.5 eV off for Schottky and Frenkel pairs, nearly all in halides, and a like calculation of neutral oxygen vacancies was 0.8 eV off."}, "notes": ["Charges from +3 to −3 were calculated, in a supercell of 60 atoms whose images lie 10.9 Å apart. There, at one mean-value k-point, away from Γ, VASP relaxed 36 defect structures with PBEsol, and then, with r²SCAN+rVV10, the best at each charge that the defect held. A relaxation stops, often at its first step in the second functional, once it is predicted to gain under 4 meV more in the first or 8 meV in the second, and that gain is counted. One that runs out of steps may have up to 50 meV left. The size correction (after Kumagai and Oba) uses a static permittivity of 8.0 to 12.2 by axis. Of three sites it is on the one that is lowest at a charge of −1, by 0.11 and 0.20 eV in PBEsol. Its other charges were started only there, and on another site its levels may differ. Of the four sites that Sb has, only three were calculated.", "Only the nearest neighbours are listed, so longer bonds may be left out.", "The remaining notes are on the crystal's structure and ground state.", "The gap in r²SCAN+rVV10 is typically 20 to 30% too narrow, by our tests."], "caution": "Some of these results are doubtful; see the notes after them.", "structure": {"cell": {"a": 6.211, "b": 8.804, "c": 10.501, "alpha": 100.19, "beta": 97.85, "gamma": 89.09}, "sites": [["Sb", "2i", 0.0624, 0.1378, 0.1507], ["Sb", "2i", 0.1632, 0.8184, 0.3454], ["Sb", "2i", 0.42, 0.6965, 0.6632], ["Sb", "2i", 0.3882, 0.3664, 0.8343], ["S", "2i", 0.0593, 0.0904, 0.3766], ["S", "2i", 0.0383, 0.27, 0.8752], ["S", "2i", 0.2321, 0.394, 0.2366], ["S", "2i", 0.2777, 0.4308, 0.6141], ["S", "2i", 0.3106, 0.7678, 0.8841], ["S", "2i", 0.4879, 0.892, 0.2608]], "relaxed_in": "r²SCAN+rVV10", "starting_structure": "a guess, made by putting other elements into another crystal's structure, and relaxing or resizing it with learned potentials"}, "values": {"stable_charges": null, "transition_levels": null, "formation_energy_with_fermi_level_at_valence_band_top_eV": null, "formation_energy_with_fermi_level_in_mid_gap_eV": null}, "ground_state": {"method": "r²SCAN+rVV10", "program": "our DFT code", "energy_above_hull_meV_per_atom": 39, "magnetic_order": "none"}, "notes_on_the_results": {"notes": ["The band edges are HSE06's, by our DFT code, 2.4 eV apart. Aligned by the mean electrostatic potential, HSE06's valence-band top lies 0.32 eV below r²SCAN+rVV10's, and its conduction-band bottom 0.18 eV above r²SCAN+rVV10's, whose gap is 1.94 eV with the supercell's settings. These values leave out spin–orbit coupling, which narrows the ground state's gap by 0.03 eV. Unless it is said below, a deep level stays put while those edges move, so its depth changes by that edge's shift.", "The defect's levels aren't settled, since at a charge of +3, +2 and +1 the whole cell rearranged. Started from the same rearrangement, the perfect supercell gains nothing that matters in PBEsol, so the rearrangement is the defect's own, and reaches too far for this cell.", "The study goes on without counting those runs of the defect, so none of the numbers below is settled. That leaves no calculated state at a charge of +3 and +2, though one there may be stable. It may lie far lower, so any formation energy below may be far too high, and any charge beyond those that were calculated is a guess. As the Fermi level rises through the gap, the defect's charge goes from +1 to 0, then −1, then −2. (+1/0) lies 0.06 eV above the valence-band top and 2.38 eV below the conduction-band bottom. (0/−1) lies 0.95 eV above the valence-band top and 1.49 eV below the conduction-band bottom. (−1/−2) lies 1.66 eV above the valence-band top and 0.78 eV below the conduction-band bottom.", "At a charge of −1, with two unpaired electrons and 76% of the atoms' spin on one Ni, it has 3 S at 2.18 to 2.21 Å, where Sb had 3 S at 2.47 Å, and lies 1.0 Å off the site. At a charge of −2, with one unpaired electron and 81% of the atoms' spin on one Ni, it has 3 S at 2.18 to 2.21 Å, where Sb had 3 S at 2.47 Å, and lies 1.1 Å off the site. At a charge of 0, with one unpaired electron and 70% of the atoms' spin on one Ni, it has 4 S at 2.13 to 2.32 Å, where Sb had 3 S at 2.47 Å, and lies 0.9 Å off the site, and 2 S atoms have moved 0.9 to 1.0 Å towards the defect's site. At a charge of +1, it has 5 S at 2.15 to 2.45 Å, where Sb had 3 S at 2.47 Å, and lies 1.0 Å off the site, and 2 S atoms have moved 0.9 to 1.1 Å towards the defect's site.", "Formation energy, not settled: 1.67 eV with the Fermi level in mid-gap (1.87 eV at the valence-band top and −0.33 eV at the conduction-band bottom), under the conditions of growth that favour the defect most, with chemical potentials, counted from the elements at 0 K, of −0.90 eV for Ni and −0.34 eV for Sb, in equilibrium with solid NiS₂ from the Materials Project and solid NiSb₂S₄ (structure by analogy). Where the energy is below zero, the defect would form until it had moved the Fermi level.", "At a charge of 0 the defect can capture an electron from the conduction-band bottom, which frees 1.49 eV. Its luminescence isn't settled, since its levels aren't, so these numbers are only for information. The atoms then move, by 15.6 amu^½ Å in mass-weighted distance, and give 0.57 eV to phonons, so the emission peaks at 0.91 eV. Of that relaxation, 0.08 eV is the correction for the cell's size, mostly for the ions' polarisation beyond it. The motion and its forces are only those within the cell. By the forces that set off that motion, the phonons' mean energy is 26 meV, and so the Huang–Rhys factor is 22. That makes the band 0.29 eV wide at half its height in the cold, and 0.42 eV at 300 K. The two states' parabolas cross 0.36 eV up, which is the classical barrier to capture without light. Any error in HSE06's gap passes into these energies.", "At a charge of +3, +2, +1, −1 and −2 at least one starting structure didn't settle, or rearranged the whole cell, and is left out. Where Ni has a partly filled d or f shell, its levels are less sure, since r²SCAN misplaces such a shell. The spin isn't settled, since with no unpaired electrons the charge of −1 lies only about 0.01 eV higher than with two. (+1/0) lies inside r²SCAN+rVV10's own valence band, and is in the gap only if it really stays put while that edge moves to HSE06's.", "These further numbers aren't settled. States at a charge of +2 and +1 aren't counted, since the whole cell rearranged. A state at a charge of +3 isn't counted, since the whole cell rearranged, and some of the charge is in a band. If they are counted, then by r²SCAN+rVV10's own states, at +3, +2, +1, 0, −1, −2 and −3, (+2/0) lies 0.39 eV above the valence-band top, the uncounted state at a charge of +3 misses being stable by 1.46 eV and the uncounted state at a charge of +1 misses being stable by 0.44 eV. A carrier in a wide orbital is counted from its band edge there, and moves with it from r²SCAN to HSE06. The energy of so spread a hole depends on the cell. At its one k-point, the perfect crystal's highest filled level lies 0.18 eV below the valence-band top.", "The remaining notes are on the crystal's structure and ground state.", "The crystal lies 39 meV per atom above another structure of this formula, one from the Materials Project in space group Pnma, whose strongest bonds, judged by their lengths, form chains."]}, "run_times": {"this_property": ["Our DFT code, r²SCAN single point (20 atoms, 24 k-points): 18 s on 4 vCPUs (AMD EPYC).", "Our DFT code, r²SCAN single point (20 atoms, 72 k-points): 14 s on 16 vCPUs (AMD EPYC).", "Our DFT code, r²SCAN single point with band energies, 3 runs (20 atoms, 24 k-points): from 9 s (bands at 15 k-points) to 14 s (bands at 45 k-points) on 16 vCPUs (AMD EPYC), summing to 36 s.", "Our DFT code, HSE06 single point with band energies (20 atoms, 24 k-points, bands at 4 k-points): 4.2 min on 32 vCPUs (AMD EPYC).", "Our DFT code, r²SCAN single point with band energies (20 atoms, 40 k-points, bands at 4 k-points): 11 s on 16 vCPUs (AMD EPYC).", "Our DFT code, r²SCAN DFPT Γ-point phonons, permittivity and Born charges with their ground state (20 atoms, 36 k-points, further k-points of its own for the field's response): 2.2 min on 16 vCPUs (AMD EPYC).", "pydefect, finite-size charge corrections, 41 runs: 2 to 3 s each on 4 vCPUs, summing to 96 s.", "Its runs, timed or not, include those on the perfect crystal, and any on an element, but not those behind its hull of competing phases."]}}